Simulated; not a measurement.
{"formula": "CdZnS2", "space_group": "Pna2_1", "property": "point defect", "of": {"defect": "S vacancy", "site": ["S", "4a", 0.097, 0.1386, 0.6083]}, "method": {"name": "DD-RSH-CAM supercell at one k-point, with the atoms held where r²SCAN left them after a search in PBEsol, and corrected for its size", "program": "VASP 6.6.1, with our DFT code for the band gap and the permittivities, and pydefect 0.10.1 for the correction", "known_error": "Seven anion vacancies' levels were 0.2 eV from measured ones on average."}, "notes": ["The remaining notes are on the crystal's structure and ground state.", "The gap in r²SCAN is typically 20 to 30% too narrow, by our tests."], "caution": "Some of these results are doubtful; see the notes after them.", "values": {"host_band_gap_eV": 3.33, "stable_charges": [2, 0], "further_charges_may_be_stable": true, "transition_levels": [{"charges": "+2/0", "above_valence_band_eV": 1.83, "below_conduction_band_eV": 1.49}]}, "structure": {"cell": {"a": 6.866, "b": 7.988, "c": 6.5}, "sites": [["Cd", "4a", 0.0876, 0.1235, 0], ["Zn", "4a", 0.0781, 0.6261, -0.0003], ["S", "4a", 0.0678, 0.6115, 0.6402], ["S", "4a", 0.097, 0.1386, 0.6083]], "relaxed_in": "r²SCAN", "starting_structure": "a calculated one from the Alexandria database"}, "ground_state": {"method": "r²SCAN", "program": "our DFT code", "energy_above_hull_meV_per_atom": 6, "magnetic_order": "none"}, "notes_on_the_results": {"notes": ["Charges from +2 to 0 were calculated, in a supercell of 48 atoms whose images lie 9.5 Å apart. There, at one mean-value k-point, away from Γ, VASP relaxed eight defect structures with PBEsol, and then, with r²SCAN, the best at each charge that the defect held. A relaxation stops, often at its first step in the second functional, once it is predicted to gain under 4 meV more in the first or 8 meV in the second, and that gain is counted. One that runs out of steps may have up to 50 meV left. The size correction (after Kumagai and Oba) uses a static permittivity of 8.6 to 9.2 by axis. Of two sites it is on the one that is lowest at a charge of +2, by 0.07 eV in PBEsol. Its other charges were started only there, and on another site its levels may differ.", "VASP then ran DD-RSH-CAM on three of the defect's structures and on the perfect cell, with the atoms held. Those are the states that were stable in r²SCAN or might become so, and the hybrid hasn't tested any other charge. The valence-band top is the perfect cell's highest level, moved by r²SCAN's step from its k-point to the true top, and the gap of 3.3 eV is DD-RSH-CAM's by our DFT code. DD-RSH-CAM's share of exact exchange falls from 100% at short range to 18% at long range, which is the inverse of the crystal's electronic permittivity, and is half way between at 0.4 Å.", "As the Fermi level rises through the gap, the defect's charge goes from +2 to 0. (+2/0) lies 1.83 eV above the valence-band top and 1.49 eV below the conduction-band bottom. It takes more than one electron at once (negative U), and there the charge +1 lies 0.35 eV higher. No negative state was found to be stable in the gap.", "Counting from the valence-band top, the study from r²SCAN's energies, in HSE06's gap of 2.7 eV, has (+2/0) at 1.39 eV. That puts (+2/0) 1.30 eV below HSE06's conduction-band bottom.", "At a charge of +2, its 2 nearest Zn (at first 2.34 Å away) move about 0.6 Å outwards, and its 2 nearest Cd (at first 2.55 Å away) move about 0.65 Å outwards. At a charge of 0, its 2 nearest Zn (at first 2.34 Å away) move about 0.35 Å outwards, and its 2 nearest Cd (at first 2.55 Å away) move about 0.65 Å inwards.", "No run was made at a negative charge, since the search stops where PBEsol shows no level of the defect's own for more electrons, so such a state isn't ruled out."]}, "run_times": {"this_property": ["Our DFT code, r²SCAN DFPT permittivity and Born charges with their ground state (16 atoms, 48 k-points, 150-point k-mesh for the density and further k-points of its own for the field's response): 89 s on 16 vCPUs (AMD EPYC).", "Our DFT code, RPA@r²SCAN dielectric matrix at one q-point with its ground state (16 atoms, 2 k-points, 1,487 empty bands, 150 eV screening cutoff): 37 s on 16 vCPUs (Intel Xeon).", "Our DFT code, DD-RSH-CAM single point (16 atoms, 36 k-points): 2.0 min on 16 vCPUs (AMD EPYC).", "Our DFT code, r²SCAN single point (16 atoms, 36 k-points): 22 s on 4 vCPUs (AMD EPYC).", "Our DFT code, HSE06 single point (16 atoms, 36 k-points): 91 s on 16 vCPUs (AMD EPYC).", "Our DFT code, r²SCAN single point with band energies (16 atoms, 54 k-points, bands at 4 k-points): 28 s on 4 vCPUs (AMD EPYC).", "Our DFT code, r²SCAN DFPT Γ-point phonons, permittivity and Born charges with their ground state (16 atoms, 48 k-points, 150-point k-mesh for the density and further k-points of its own for the field's response): 2.8 min on 16 vCPUs (AMD EPYC).", "pydefect, finite-size charge corrections, 9 runs: 2 to 3 s each on 4 vCPUs, summing to 21 s.", "Its runs, timed or not, include those on the perfect crystal, and the semilocal search for the defect's structures."]}}